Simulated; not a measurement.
{"formula": "Ti2Co3Ir3", "space_group": "Pmmm", "property": "plasma frequency and Fermi velocity", "method": {"name": "r²SCAN", "program": "The DFT code and BoltzTraP2 26.3.1", "known_error": "In our tests on 28 metals, its plasma frequencies missed the measured ones by 13% in the median and were mostly too high, most of all in the magnets Fe and FeSn, at 1.7 and 2.6 times the measured."}, "notes": ["BoltzTraP2 interpolated the bands from 2996 irreducible k-points. The sums over the Fermi surface are at 300 K, without spin–orbit coupling. The plasma frequency is Drude's, unscreened. All electrons are taken to have one mean free path λ, which isn't calculated. Correlations that make electrons heavier are left out.", "These are the figures of the magnetic order that is given, and can change much with that order.", "The remaining notes are on the crystal's structure and ground state.", "r²SCAN puts the magnetic metals Cr, Fe and Co too low in energy beside many of their compounds, so one that has been made can seem unstable, most of all where that element is among its competing phases.", "r²SCAN can give a metal moments that are too large, or that the real one lacks, and can choose the wrong order."], "structure": {"cell": {"a": 3.728, "b": 3.839, "c": 7.375}, "sites": [["Ti", "2q", 0, 0, 0.2502], ["Co", "1b", 0.5, 0, 0], ["Co", "2t", 0.5, 0.5, 0.2471], ["Ir", "1d", 0.5, 0, 0.5], ["Ir", "1e", 0, 0.5, 0], ["Ir", "1g", 0, 0.5, 0.5]], "relaxed_in": "r²SCAN", "starting_structure": "a calculated one from the Alexandria database"}, "values": {"plasma_frequency_eV": 4.03, "rms_fermi_velocity_1e5_m_per_s": 3.56, "resistivity_times_mean_free_path_1e-16_ohm_m2": 11.9, "lowest_plasma_frequency_eV": 3.56, "highest_plasma_frequency_eV": 4.54, "resistivity_times_mean_free_path_along_best_axis_1e-16_ohm_m2": 8.97, "resistivity_times_mean_free_path_along_worst_axis_1e-16_ohm_m2": 15.4}, "ground_state": {"method": "r²SCAN", "program": "dft", "energy_above_hull_meV_per_atom": 82, "magnetic_order": "antiferromagnetic"}, "notes_on_the_results": {"notes": ["The plasma frequency is 4.54 eV along b, 3.92 along a and 3.56 along c, with a root mean square of 4.03. On their own k-mesh, these sums have 0.64 states per eV and atom at the Fermi level.", "The resistivity times λ is 8.97 × 10⁻¹⁶ Ω m² along b, 13.1 along a and 15.4 along c, with a harmonic mean of 11.9."]}, "run_times": {"this_property": ["r²SCAN single point with band energies, 21 runs (16 atoms, 450 k-points, spin-polarised): from 45 s (bands at 72 k-points) to 85 s (bands at 320 k-points) on 16 vCPUs (AMD EPYC), summing to 23 min.", "BoltzTraP2, band interpolation and Boltzmann transport, 5 runs (16 atoms): from 5 s (24 bands, 72 irreducible k-points) to 83 s (24 bands, 2,996 irreducible k-points) on 4 vCPUs (AMD EPYC), summing to 1.9 min.", "Together these used 6.1 vCPU-hours."]}}